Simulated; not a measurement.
{"formula": "CuV3(PO4)4", "space_group": "Pm", "property": "band gap and magnetic moments under pressure", "method": {"name": "r²SCAN+U (U = 1 eV on V), from cells of slightly less and more volume with the shape and atoms relaxed, at 0 K", "program": "dft", "known_error": "In our tests of r²SCAN on nine mostly stiff crystals without moments, the gap's dE/d ln V was on average 1.0 eV from the measured one and its dE/dP 7 meV per GPa, though a soft crystal's error per GPa can be many times that, and those tests say nothing of a magnet's slopes."}, "notes": ["The remaining notes are on the crystal's structure and ground state.", "r²SCAN binds monovalent Cu in oxides too weakly against divalent Cu and the metal, by about 0.1 eV for each Cu atom in our test against measurement. So it makes Cu₂O unstable against CuO and Cu, though the real one is stable.", "r²SCAN+U can choose the wrong magnetic order, or give one to a crystal that really has none."], "caution": "Some of these results are doubtful; see the notes after them.", "values": {"gap_slope_with_pressure_meV_per_GPa": -22.2, "gap_slope_with_log_volume_eV": 1.27, "least_direct_gap_slope_with_log_volume_eV": 0.39, "log_moment_slope_with_log_volume": 0.05, "hydrostatic_bulk_modulus_GPa": 57.2}, "structure": {"cell": {"a": 4.828, "b": 5.805, "c": 9.818, "beta": 91.42}, "sites": [["Cu", "1a", 0.0121, 0, 0.0007], ["V", "1a", 0.385, 0, 0.5199], ["V", "1b", 0.4734, 0.5, 0.0695], ["V", "1b", 0.8832, 0.5, 0.5561], ["P", "1a", 0.4907, 0, 0.1948], ["P", "1a", 0.8239, 0, 0.6955], ["P", "1b", 0.0287, 0.5, 0.8879], ["P", "1b", 0.3067, 0.5, 0.3803], ["O", "1a", 0.1294, 0, 0.6656], ["O", "1a", 0.1801, 0, 0.1733], ["O", "1a", 0.5649, 0, 0.3454], ["O", "1a", 0.7737, 0, 0.8461], ["O", "1b", 0.062, 0.5, 0.7353], ["O", "1b", 0.2393, 0.5, 0.2278], ["O", "1b", 0.6159, 0.5, 0.4071], ["O", "1b", 0.7226, 0.5, 0.9199], ["O", "2c", 0.1939, 0.3016, 0.9597], ["O", "2c", 0.1621, 0.2949, 0.4543], ["O", "2c", 0.626, 0.2152, 0.125], ["O", "2c", 0.6704, 0.2049, 0.6199]], "relaxed_in": "r²SCAN+U (U = 1 eV on V)", "starting_structure": "a calculated one from the Materials Project"}, "ground_state": {"method": "r²SCAN+U", "program": "dft", "energy_above_hull_meV_per_atom": 38, "band_gap_eV": 0.3, "magnetic_order": "ferrimagnetic", "kind_of_order_is_decided_in_this_method": false}, "notes_on_the_results": {"notes": ["With 1% less and more volume (steps of 0.01 in ln V), and the shape and atoms relaxed, in the same magnetic order, the pressure changes by +0.59 and −0.56 GPa, which is a bulk modulus of 57.2 GPa. Each 1% of volume changes a by 0.35%, b by 0.36% and c by 0.29%, and the angles too.", "The r²SCAN+U gap changes by −13 meV when squeezed and by +13 meV when stretched, so dE/d ln V is 1.27 eV and dE/dP is −22.2 meV per GPa.", "The least direct gap changes by −4 meV when squeezed and by +4 meV when stretched, so its dE/d ln V is 0.39 eV and its dE/dP is −6.9 meV per GPa.", "The integral of the spin density's size, which is 0.27 μB per atom, changes by −0.05% when squeezed and by +0.05% when stretched, so d ln m/d ln V is 0.05. The net moment doesn't change.", "A slope of under 1 eV in the volume is within the method's error, so even its sign is unsure.", "The remaining notes are on the crystal's structure and ground state.", "The magnetic order is undecided, since the lowest states are too close to rank with confidence.", "The gap depends on the order: in r²SCAN+U and on the same k-points, another state, with a net moment of 6.0 μB per formula unit, has a gap that is 0.08 eV wider.", "The crystal has moments on Cu, which has no U, and in our tests on such compounds the gap in r²SCAN+U was typically a third of HSE06's."]}, "run_times": {"this_property": ["r²SCAN+U relaxation in a fixed cell, 7 runs (24 atoms, 144 k-points, spin-polarised): from 48 s (1 step) to 2.7 min (7 steps) on 16 vCPUs (AMD EPYC), summing to 13 min.", "r²SCAN+U single point with band energies, 3 runs (24 atoms, 144 k-points, bands at 61 k-points, spin-polarised): 45 to 46 s each on 16 vCPUs (AMD EPYC), summing to 2.3 min.", "Together these used 4.2 vCPU-hours."]}}